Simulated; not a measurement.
{"series": "Ru adatoms on Cu(100), with a pseudomorphic cap beneath them", "what_changes": "the cap", "about": "These values are gathered from the members' own records, and the series may have further members that aren't given here. A pair of members is compared in the methods that have both. The methods disagree on it if two put it in opposite orders, each by more than any stated margin, and it's otherwise too close to tell if one is within that margin. Signs are counted likewise. A percentage is null where the mean size is within the margin. Agreement between methods doesn't show that they're right.", "quantities": [{"quantity": "barrier for hopping, in the easiest direction, in eV", "methods_and_checks": [{"for": ["none"], "about": "Plane-wave PAW in the DFT code. Sites and paths were searched on a learned potential that was corrected to each member's first method, and were converged in every semilocal one, while any hybrid's values are single points. A barrier for hopping is the highest saddle on the lowest route that was found from the adatom's lowest site to a copy of it, less that site's energy. On flat faces, mostly of metals, r²SCAN+rVV10's barriers have a median error of 26% against 87 measurements, which misses our mark of 20%."}, {"for": ["1 Co layer", "2 Co layers", "1 Ni layer", "2 Ni layers"], "about": "Plane-wave PAW in the DFT code. Sites and paths were searched on a learned potential that was corrected to each member's first method, and were converged in every semilocal one, while any hybrid's values are single points. A barrier for hopping is the highest saddle on the lowest route that was found from the adatom's lowest site to a copy of it, less that site's energy. On flat faces, mostly of metals, r²SCAN+rVV10's barriers have a median error of 26% against 87 measurements, which misses our mark of 20%. No strained, capped, alloyed or partly covered metal was among them."}], "members": [{"member": "none", "r²SCAN+rVV10": 0.73, "PBEsol": 0.93, "RPBE": 0.771}, {"member": "1 Co layer", "note": "Its own record lists a doubt, and the adatom is only metastable on the surface. A rearranged structure has an adsorption energy of -7.00 eV in PBEsol.", "PBEsol": 0.902, "r²SCAN+rVV10": 0.737, "RPBE": 0.715}, {"member": "2 Co layers", "PBEsol": 0.929, "r²SCAN+rVV10": 0.896, "RPBE": 0.872}, {"member": "1 Ni layer", "note": "Its own record lists a doubt, and the adatom is only metastable on the surface.", "PBEsol": 1.257, "r²SCAN+rVV10": 0.991, "RPBE": 1.065}, {"member": "2 Ni layers", "PBEsol": 0.949, "r²SCAN+rVV10": 0.826, "RPBE": 0.817}], "agreement": {"margin": 0.02, "all methods": {"on_each_member's_sign": {"agree": 5, "disagree": 0}, "on_each_pair's_order": {"agree": 6, "disagree": 0, "too_close_to_tell": 4}}, "PBEsol against r²SCAN+rVV10": {"on_each_member's_sign": {"agree": 5, "disagree": 0}, "on_each_pair's_order": {"agree": 6, "disagree": 0, "too_close_to_tell": 4}, "mean_difference": 0.157, "mean_absolute_difference_as_percent_of_the_mean_size": 18.8, "mean_absolute_difference_in_changes_between_members_as_percent_of_their_mean_size": 79.7}, "RPBE against r²SCAN+rVV10": {"on_each_member's_sign": {"agree": 5, "disagree": 0}, "on_each_pair's_order": {"agree": 9, "disagree": 0, "too_close_to_tell": 1}, "mean_difference": 0.012, "mean_absolute_difference_as_percent_of_the_mean_size": 4.1, "mean_absolute_difference_in_changes_between_members_as_percent_of_their_mean_size": 38.0}}}, {"quantity": "barrier for exchange with a surface atom, in eV", "methods_and_checks": [{"for": ["none"], "about": "Plane-wave PAW in the DFT code. Sites and paths were searched on a learned potential that was corrected to each member's first method, and were converged in every semilocal one, while any hybrid's values are single points. In an exchange the adatom takes a surface atom's place, and that atom becomes the adatom. On flat faces, mostly of metals, r²SCAN+rVV10's barriers have a median error of 26% against 87 measurements, which misses our mark of 20%."}, {"for": ["1 Co layer", "2 Co layers", "1 Ni layer", "2 Ni layers", "1 Zn layer"], "about": "Plane-wave PAW in the DFT code. Sites and paths were searched on a learned potential that was corrected to each member's first method, and were converged in every semilocal one, while any hybrid's values are single points. In an exchange the adatom takes a surface atom's place, and that atom becomes the adatom. On flat faces, mostly of metals, r²SCAN+rVV10's barriers have a median error of 26% against 87 measurements, which misses our mark of 20%. No strained, capped, alloyed or partly covered metal was among them."}], "members": [{"member": "none", "r²SCAN+rVV10": 0.776, "PBEsol": 0.704, "RPBE": 0.603}, {"member": "1 Co layer", "note": "Its own record lists a doubt, and the adatom is only metastable on the surface. A rearranged structure has an adsorption energy of -7.00 eV in PBEsol.", "PBEsol": 0.348, "r²SCAN+rVV10": 1.17, "RPBE": 0.448}, {"member": "2 Co layers", "PBEsol": 0.85, "r²SCAN+rVV10": 1.459, "RPBE": 0.872}, {"member": "1 Ni layer", "note": "Its own record lists a doubt, and the adatom is only metastable on the surface.", "PBEsol": 0.468, "r²SCAN+rVV10": 0.709, "RPBE": 0.442}, {"member": "2 Ni layers", "PBEsol": 0.679, "r²SCAN+rVV10": 0.872, "RPBE": 0.637}, {"member": "1 Zn layer", "note": "Its own record lists a doubt, and the adatom is only metastable on the surface. In r²SCAN+rVV10, PBEsol and RPBE its slab has a lower, reconstructed top layer, from which any adsorption energy counts.", "r²SCAN+rVV10": 0.599, "PBEsol": 0.495, "RPBE": 0.422}], "agreement": {"margin": 0.02, "all methods": {"on_each_member's_sign": {"agree": 6, "disagree": 0}, "on_each_pair's_order": {"agree": 9, "disagree": 6}}, "PBEsol against r²SCAN+rVV10": {"on_each_member's_sign": {"agree": 6, "disagree": 0}, "on_each_pair's_order": {"agree": 9, "disagree": 6}, "mean_difference": -0.34, "mean_absolute_difference_as_percent_of_the_mean_size": 36.5, "mean_absolute_difference_in_changes_between_members_as_percent_of_their_mean_size": 91.9}, "RPBE against r²SCAN+rVV10": {"on_each_member's_sign": {"agree": 6, "disagree": 0}, "on_each_pair's_order": {"agree": 11, "disagree": 2, "too_close_to_tell": 2}, "mean_difference": -0.36, "mean_absolute_difference_as_percent_of_the_mean_size": 38.7, "mean_absolute_difference_in_changes_between_members_as_percent_of_their_mean_size": 69.3}}}, {"quantity": "adsorption energy, in eV", "methods_and_checks": ["Plane-wave PAW in the DFT code. Sites and paths were searched on a learned potential that was corrected to each member's first method, and were converged in every semilocal one, while any hybrid's values are single points. An adsorption energy is from the clean slab and the free atom, and is negative where the atom binds. Against 26 measured adsorption energies of metal atoms, nearly all on metals, r²SCAN+rVV10's median error is 26% (0.53 eV; always guessing the measured median gives 15%), and it binds too strongly in 21. That misses our mark of 10%."], "members": [{"member": "none", "r²SCAN+rVV10": -3.853, "PBEsol": -4.521, "RPBE": -3.184}, {"member": "1 Co layer", "note": "Its own record lists a doubt, and the adatom is only metastable on the surface. A rearranged structure has an adsorption energy of -7.00 eV in PBEsol.", "PBEsol": -6.613, "r²SCAN+rVV10": -5.493, "RPBE": -5.092}, {"member": "2 Co layers", "PBEsol": -6.064, "r²SCAN+rVV10": -5.109, "RPBE": -4.635}, {"member": "1 Ni layer", "note": "Its own record lists a doubt, and the adatom is only metastable on the surface.", "PBEsol": -6.433, "r²SCAN+rVV10": -5.248, "RPBE": -4.958}, {"member": "2 Ni layers", "PBEsol": -5.989, "r²SCAN+rVV10": -5.364, "RPBE": -4.577}, {"member": "1 Zn layer", "note": "Its own record lists a doubt, and the adatom is only metastable on the surface. In r²SCAN+rVV10, PBEsol and RPBE its slab has a lower, reconstructed top layer, from which any adsorption energy counts.", "r²SCAN+rVV10": -4.19, "PBEsol": -5.022, "RPBE": -3.714}, {"member": "2 Zn layers", "note": "Its own record lists a doubt, and the adatom is only metastable on the surface. A rearranged structure has an adsorption energy of -6.61 eV in r²SCAN+rVV10. In r²SCAN+rVV10, PBEsol and RPBE its slab has a lower, reconstructed top layer, from which any adsorption energy counts.", "r²SCAN+rVV10": -4.509, "PBEsol": -5.502, "RPBE": -4.17}, {"member": "1 Pd layer", "note": "Its own record lists a doubt, and the adatom is only metastable on the surface. A rearranged structure has an adsorption energy of -4.62 eV in r²SCAN+rVV10. In r²SCAN+rVV10, PBEsol and RPBE its slab has a lower, reconstructed top layer, from which any adsorption energy counts.", "r²SCAN+rVV10": -3.896, "PBEsol": -4.672, "RPBE": -3.319}, {"member": "2 Pd layers", "note": "Its own record lists a doubt, and the adatom is only metastable on the surface. A rearranged structure has an adsorption energy of -5.11 eV in r²SCAN+rVV10. In r²SCAN+rVV10, PBEsol and RPBE its slab has a lower, reconstructed top layer, from which any adsorption energy counts.", "r²SCAN+rVV10": -4.496, "PBEsol": -5.098, "RPBE": -3.801}], "agreement": {"margin": 0.02, "all methods": {"on_each_member's_sign": {"agree": 9, "disagree": 0}, "on_each_pair's_order": {"agree": 33, "disagree": 2, "too_close_to_tell": 1}}, "PBEsol against r²SCAN+rVV10": {"on_each_member's_sign": {"agree": 9, "disagree": 0}, "on_each_pair's_order": {"agree": 33, "disagree": 2, "too_close_to_tell": 1}, "mean_difference": -0.862, "mean_absolute_difference_as_percent_of_the_mean_size": 18.4, "mean_absolute_difference_in_changes_between_members_as_percent_of_their_mean_size": 33.9}, "RPBE against r²SCAN+rVV10": {"on_each_member's_sign": {"agree": 9, "disagree": 0}, "on_each_pair's_order": {"agree": 33, "disagree": 2, "too_close_to_tell": 1}, "mean_difference": 0.523, "mean_absolute_difference_as_percent_of_the_mean_size": 11.2, "mean_absolute_difference_in_changes_between_members_as_percent_of_their_mean_size": 27.0}}}]}